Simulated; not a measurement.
{"formula": "CuRh2S4", "space_group": "Fd-3m", "property": "sound and Debye temperature", "units": {"longitudinal speed of sound": "km/s", "transverse speed of sound": "km/s", "Debye temperature": "K"}, "notes": ["The starting structure is a measured one from the Crystallography Open Database, with 14 atoms in the primitive cell.", "Each ground state has the lowest of a few collinear magnetic orders, which needn't be the real crystal's.", "A method without structure_from relaxed the crystal itself. Its time sums all of its runs on this crystal, with any search of magnetic orders. A method with structure_from starts from that ground state, whose runs its time leaves out, and so does one with relaxed_again_from, which then relaxes the crystal by its own method. Runs on elements and free atoms, which many crystals share, are mostly left out too. Machines differ, so like runs' times can differ severalfold. K-points are counted before symmetry."], "notes_on_several_methods": [{"methods": ["B3LYP, from the polycrystal's moduli", "HSE06+D3, from the polycrystal's moduli", "HSE06, from the polycrystal's moduli", "HSEsol, from the polycrystal's moduli", "r²SCANh, from the polycrystal's moduli"], "note": "Those differ slightly, which adds to the error of any difference between the runs, and can by itself fail a check."}], "calculated": {"the local density approximation": [{"method": "LDA, from the elastic constants", "program": "our DFT code", "structure_from": "LDA", "calculation": "Christoffel's equation for sound", "values": {"longitudinal speed of sound": 5.66, "transverse speed of sound": 2.55, "Debye temperature": 338}, "vCPU_hours": 0.5, "longest_run": "Our DFT code, LDA relaxation in a fixed cell for the elastic constants (14 atoms, 10×10×10 k-mesh, 6 steps): 66 s on 16 vCPUs (AMD EPYC)"}], "GGAs": [{"method": "AM05, from the elastic constants", "program": "VASP 6.6.1", "structure_from": "AM05", "calculation": "Christoffel's equation for sound", "values": {"longitudinal speed of sound": 5.43, "transverse speed of sound": 2.48, "Debye temperature": 326}}, {"method": "BLYP, from the elastic constants", "program": "our DFT code", "structure_from": "BLYP", "calculation": "Christoffel's equation for sound", "values": {"longitudinal speed of sound": 5.13, "transverse speed of sound": 2.57, "Debye temperature": 326}, "vCPU_hours": 0.87, "longest_run": "Our DFT code, BLYP relaxation in a fixed cell for the elastic constants (14 atoms, 10×10×10 k-mesh, 5 steps): 2.3 min on 16 vCPUs (Intel Xeon)"}, {"method": "PBE, from the elastic constants", "program": "our DFT code", "structure_from": "PBE", "calculation": "Christoffel's equation for sound", "values": {"longitudinal speed of sound": 5.29, "transverse speed of sound": 2.48, "Debye temperature": 322}, "vCPU_hours": 0.46, "longest_run": "Our DFT code, PBE relaxation in a fixed cell for the elastic constants (14 atoms, 10×10×10 k-mesh, 5 steps): 52 s on 16 vCPUs (AMD EPYC)"}, {"method": "PBEsol, from the elastic constants", "program": "our DFT code", "structure_from": "PBEsol", "calculation": "Christoffel's equation for sound", "values": {"longitudinal speed of sound": 5.5, "transverse speed of sound": 2.47, "Debye temperature": 326}, "vCPU_hours": 0.68, "longest_run": "Our DFT code, PBEsol relaxation in a fixed cell for the elastic constants (14 atoms, 10×10×10 k-mesh, 4 steps): 94 s on 16 vCPUs (Intel Xeon)"}, {"method": "revPBE, from the elastic constants", "program": "our DFT code", "structure_from": "revPBE", "calculation": "Christoffel's equation for sound", "values": {"longitudinal speed of sound": 5.16, "transverse speed of sound": 2.47, "Debye temperature": 318}, "vCPU_hours": 0.84, "longest_run": "Our DFT code, revPBE relaxation in a fixed cell for the elastic constants (14 atoms, 10×10×10 k-mesh, 5 steps): 2.0 min on 16 vCPUs (Intel Xeon)"}, {"method": "RPBE, from the elastic constants", "program": "our DFT code", "structure_from": "RPBE", "calculation": "Christoffel's equation for sound", "values": {"longitudinal speed of sound": 5.12, "transverse speed of sound": 2.46, "Debye temperature": 316}, "vCPU_hours": 0.62, "longest_run": "Our DFT code, RPBE relaxation in a fixed cell for the elastic constants (14 atoms, 10×10×10 k-mesh, 4 steps): 87 s on 16 vCPUs (Intel Xeon)"}], "GGAs with dispersion forces": [{"method": "BEEF-vdW, from the elastic constants", "program": "VASP 6.6.1", "structure_from": "BEEF-vdW", "calculation": "Christoffel's equation for sound", "values": {"longitudinal speed of sound": 5.12, "transverse speed of sound": 2.4, "Debye temperature": 309}}, {"method": "optB86b-vdW, from the elastic constants", "program": "VASP 6.6.1", "structure_from": "optB86b-vdW", "calculation": "Christoffel's equation for sound", "values": {"longitudinal speed of sound": 5.37, "transverse speed of sound": 2.43, "Debye temperature": 318}}, {"method": "optB88-vdW, from the elastic constants", "program": "VASP 6.6.1", "structure_from": "optB88-vdW", "calculation": "Christoffel's equation for sound", "values": {"longitudinal speed of sound": 5.32, "transverse speed of sound": 2.46, "Debye temperature": 319}}, {"method": "PBE+D3, from the elastic constants", "program": "our DFT code", "structure_from": "PBE+D3", "calculation": "Christoffel's equation for sound", "values": {"longitudinal speed of sound": 5.42, "transverse speed of sound": 2.43, "Debye temperature": 320}, "vCPU_hours": 0.53, "longest_run": "Our DFT code, PBE+D3 relaxation in a fixed cell for the elastic constants (14 atoms, 10×10×10 k-mesh, 6 steps): 62 s on 16 vCPUs (AMD EPYC)"}, {"method": "rev-vdW-DF2, from the elastic constants", "program": "VASP 6.6.1", "structure_from": "rev-vdW-DF2", "calculation": "Christoffel's equation for sound", "values": {"longitudinal speed of sound": 5.36, "transverse speed of sound": 2.44, "Debye temperature": 319}}, {"method": "revPBE+D3, from the elastic constants", "program": "our DFT code", "structure_from": "revPBE+D3", "calculation": "Christoffel's equation for sound", "values": {"longitudinal speed of sound": 5.44, "transverse speed of sound": 2.37, "Debye temperature": 314}, "vCPU_hours": 0.81, "longest_run": "Our DFT code, revPBE+D3 relaxation in a fixed cell for the elastic constants (14 atoms, 10×10×10 k-mesh, 4 steps): 1.9 min on 16 vCPUs (Intel Xeon)"}, {"method": "rVV10, from the elastic constants", "program": "VASP 6.6.1", "structure_from": "rVV10", "calculation": "Christoffel's equation for sound", "values": {"longitudinal speed of sound": 5.31, "transverse speed of sound": 2.48, "Debye temperature": 320}}, {"method": "vdW-DF-cx, from the elastic constants", "program": "VASP 6.6.1", "structure_from": "vdW-DF-cx", "calculation": "Christoffel's equation for sound", "values": {"longitudinal speed of sound": 5.42, "transverse speed of sound": 2.41, "Debye temperature": 317}}, {"method": "vdW-DF2, from the elastic constants", "program": "VASP 6.6.1", "structure_from": "vdW-DF2", "calculation": "Christoffel's equation for sound", "values": {"longitudinal speed of sound": 5.02, "transverse speed of sound": 2.47, "Debye temperature": 310}}, {"method": "vdW-DF3-opt2, from the elastic constants", "program": "VASP 6.6.1", "structure_from": "vdW-DF3-opt2", "calculation": "Christoffel's equation for sound", "values": {"longitudinal speed of sound": 5.38, "transverse speed of sound": 2.44, "Debye temperature": 319}}], "meta-GGAs": [{"method": "LAK, from the elastic constants", "program": "VASP 6.6.1", "structure_from": "LAK", "calculation": "Christoffel's equation for sound", "values": {"longitudinal speed of sound": 5.27, "transverse speed of sound": 2.47, "Debye temperature": 316}}, {"method": "MS2, from the elastic constants", "program": "VASP 6.6.1", "structure_from": "MS2", "calculation": "Christoffel's equation for sound", "values": {"longitudinal speed of sound": 5.3, "transverse speed of sound": 2.32, "Debye temperature": 303}}, {"method": "OFR2, from the elastic constants", "program": "VASP 6.6.1", "structure_from": "OFR2", "calculation": "Christoffel's equation for sound", "values": {"longitudinal speed of sound": 5.48, "transverse speed of sound": 2.51, "Debye temperature": 330}}, {"method": "revTPSS, from the elastic constants", "program": "VASP 6.6.1", "structure_from": "revTPSS", "calculation": "Christoffel's equation for sound", "values": {"longitudinal speed of sound": 5.22, "transverse speed of sound": 2.23, "Debye temperature": 292}}, {"method": "r²SCAN+D3, from the elastic constants", "program": "our DFT code", "structure_from": "r²SCAN+D3", "calculation": "Christoffel's equation for sound", "values": {"longitudinal speed of sound": 5.54, "transverse speed of sound": 2.53, "Debye temperature": 332}, "vCPU_hours": 1.0, "longest_run": "Our DFT code, r²SCAN+D3 relaxation in a fixed cell for the elastic constants (14 atoms, 10×10×10 k-mesh, 4 steps): 2.4 min on 16 vCPUs (Intel Xeon)"}, {"method": "r²SCAN+D4, from the elastic constants", "program": "our DFT code", "structure_from": "r²SCAN+D4", "calculation": "Christoffel's equation for sound", "values": {"longitudinal speed of sound": 5.54, "transverse speed of sound": 2.53, "Debye temperature": 332}, "vCPU_hours": 1.3, "longest_run": "Our DFT code, r²SCAN+D4 relaxation in a fixed cell for the elastic constants (14 atoms, 10×10×10 k-mesh, 4 steps): 2.8 min on 16 vCPUs (Intel Xeon)"}, {"method": "r²SCAN+rVV10, from the elastic constants", "program": "our DFT code", "structure_from": "r²SCAN+rVV10", "calculation": "Christoffel's equation for sound", "values": {"longitudinal speed of sound": 5.54, "transverse speed of sound": 2.52, "Debye temperature": 331}, "vCPU_hours": 0.76, "longest_run": "Our DFT code, r²SCAN+rVV10 relaxation in a fixed cell for the elastic constants (14 atoms, 10×10×10 k-mesh, 6 steps): 94 s on 16 vCPUs (AMD EPYC)"}, {"method": "r²SCAN, from the elastic constants", "program": "our DFT code", "structure_from": "r²SCAN", "calculation": "Christoffel's equation for sound", "values": {"longitudinal speed of sound": 5.49, "transverse speed of sound": 2.55, "Debye temperature": 332}, "vCPU_hours": 1.3, "longest_run": "Our DFT code, r²SCAN relaxation in a fixed cell for the elastic constants (14 atoms, 10×10×10 k-mesh, 4 steps): 3.0 min on 16 vCPUs (Intel Xeon)"}, {"method": "r²SCAN, from the elastic constants", "program": "VASP 6.6.1", "structure_from": "r²SCAN", "calculation": "Christoffel's equation for sound", "values": {"longitudinal speed of sound": 5.49, "transverse speed of sound": 2.56, "Debye temperature": 334}}, {"method": "SCAN, from the elastic constants", "program": "VASP 6.6.1", "structure_from": "SCAN", "calculation": "Christoffel's equation for sound", "values": {"longitudinal speed of sound": 5.51, "transverse speed of sound": 2.55, "Debye temperature": 334}}], "hybrid functionals": [{"method": "B3LYP, from the polycrystal's moduli", "program": "our DFT code", "structure_from": "B3LYP", "calculation": "small strains in a hybrid", "notes": ["Our DFT code strained the relaxed crystal in B3LYP. Its stresses are corrected for a coarse k-mesh by runs of r²SCAN.", "With unscreened exchange a metal's shear constants may be further off."], "values": {"Debye temperature": 224}, "vCPU_hours": 4.0, "longest_run": "Our DFT code, B3LYP relaxation in a fixed cell for the elastic constants (14 atoms, 3×3×3 k-mesh, 5 steps): 3.7 min on 16 vCPUs (Intel Xeon)", "notes_on_the_results": {"notes": ["With 64 k-points on the coarse mesh in place of 27, the bulk and shear moduli are 99.8 and 16.9 GPa, and single strains' stiffnesses move by up to 13%."]}}]}, "without_a_value": [{"methods": ["small strains in a hybrid, on PBE0 in our DFT code", "small strains in a hybrid, on r²SCAN0 in our DFT code"], "why": "It ran, and gave no value of this that we count. Its report says: The crystal is mechanically unstable, and has no moduli: the strain ε₆ lowers its energy."}]}